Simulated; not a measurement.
{"formula": "Ca3Mg", "space_group": "P6_3/mmc", "property": "plasma frequency and Fermi velocity", "method": {"name": "r²SCAN", "program": "The DFT code and BoltzTraP2 26.3.1", "known_error": "In our tests on 28 metals, its plasma frequencies missed the measured ones by 13% in the median and were mostly too high, most of all in the magnets Fe and FeSn, at 1.7 and 2.6 times the measured."}, "notes": ["BoltzTraP2 interpolated the bands from 7254 irreducible k-points. The sums over the Fermi surface are at 300 K, without spin–orbit coupling. The plasma frequency is Drude's, unscreened. All electrons are taken to have one mean free path λ, which isn't calculated. Correlations that make electrons heavier are left out.", "These are the figures of the magnetic order that is given, and can change much with that order."], "caution": "The crystal's structure or ground state is in some doubt; see the notes after the results.", "structure": {"cell": {"a": 7.492, "c": 6.054}, "sites": [["Ca", "6h", 0.8293, 0.6586, 0.25], ["Mg", "2c", "1/3", "2/3", 0.25]], "relaxed_in": "r²SCAN", "starting_structure": "a calculated one from the Materials Project"}, "values": {"plasma_frequency_eV": 3.36, "rms_fermi_velocity_1e5_m_per_s": 3.73, "resistivity_times_mean_free_path_1e-16_ohm_m2": 17.7, "lowest_plasma_frequency_eV": 3.01, "highest_plasma_frequency_eV": 3.52, "resistivity_times_mean_free_path_along_best_axis_1e-16_ohm_m2": 16.5, "resistivity_times_mean_free_path_along_worst_axis_1e-16_ohm_m2": 20.8}, "ground_state": {"method": "r²SCAN", "program": "dft", "energy_above_hull_meV_per_atom": 44, "magnetic_order": "ferromagnetic", "kind_of_order_is_decided_in_this_method": false}, "notes_on_the_results": {"notes": ["The plasma frequency is 3.52 eV in the ab plane and 3.01 along c, with a root mean square of 3.36.", "The resistivity times λ is 16.5 × 10⁻¹⁶ Ω m² in the ab plane and 20.8 along c, with a harmonic mean of 17.7.", "The mean plasma frequency is 2.57 eV for the majority spin and 2.16 eV for the minority spin, which add in squares. In these sums the two spins have 0.65 and 0.49 states per eV and atom, with root-mean-square velocities of 3.80 and 3.64 × 10⁵ m/s. With one relaxation time, the current's spin polarisation is 17%, in favour of the majority spin.", "The remaining notes are on the crystal's structure and ground state.", "Another structure of this formula, one from Alexandria in space group P4/mmm, lies 27 meV per atom below the crystal.", "The magnetic order is undecided, since a rougher run with opposed spins, which are slight within the atomic spheres, ended near or below parallel spins and wasn't followed up. DFT often gives a metal weak moments that the real one lacks, so this one's may not be real."]}, "run_times": {"this_property": ["r²SCAN single point with band energies, 20 runs (8 atoms, 392 k-points, spin-polarised): from 17 s (bands at 160 k-points) to 1.8 min (bands at 1,209 k-points) on 16 vCPUs, summing to 14 min.", "BoltzTraP2, band interpolation and Boltzmann transport, 6 runs (8 atoms): from 6 s (20 bands, 40 irreducible k-points) to 80 s (20 bands, 2,640 irreducible k-points) on 4 vCPUs (AMD EPYC), summing to 2.1 min.", "BoltzTraP2, band interpolation and Boltzmann transport (8 atoms, 20 bands, 7,254 irreducible k-points): 5.8 min on 32 vCPUs (AMD EPYC).", "Together these used 6.9 vCPU-hours."]}}